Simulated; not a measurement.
{"material": "amorphous SiO₂/largely crystalline HfO₂ with an oxide layer of 75% Be and 25% Ta", "family": "dipole layers between amorphous silica and largely crystalline hafnia", "design": {"dopant": "Be", "codopant": "Ta", "share": 25}, "added_cations_1e14_per_cm2": {"Be": 5.44, "Ta": 1.81}, "method": "Learned potentials made this structure. NEP89 quenched the two films, and PET-MAD relaxed them, and then, with every mass set to 25 u, melted the middle of the stack at 5000 K, held it at 3200 K for 4.5 ps, cooled it to 1400 K in 9 ps and then to 100 K, and relaxed it. r²SCAN at 500 eV (PAW, Γ point, dipole correction) then relaxed it for up to 12 steps, towards 0.12 eV/Å. Atoms tagged 0 stayed where the potentials put them, and those tagged 2 moved as one body. The undoped stacks' and crystalline oxides' values were calculated beforehand in the DFT code, with the same PAW files. A threshold shift is the vacuum step of a blank, which is the same stack with a layer of HfO₂, less this stack's.", "check_against_measurements": "This method missed its check: for six elements, differences between mean shifts were 0.32 V off, where 0.25 was allowed and predicting no change gives 0.44. That supports a large change's direction, and not its size. The other quantities are unchecked. No measured shift was compared for Be.", "limits": "There is no silicon channel, gate metal or fixed charge, and the layer was put at the interface by hand. The potentials have no explicit long-range electrostatics. PET-MAD's energies favour large dipoles more than r²SCAN's do, so it probably exaggerates differences between layers. The slab's free faces can set its gap. The melt's height is fixed by an assumed volume for each oxide, which the added thickness mostly repeats.", "note": "This is one small glass. Its step scatters from glass to glass by 0.6 to 1.2 V, depending on the layer, so only the mean of many is a prediction. A state's shares are as the DFT code divides it among the atoms, and another division would give other shares.", "zero_of_the_shifts": "The blank only adds HfO₂ to HfO₂, which should shift nothing, yet its vacuum step lies 0.26 ± 0.05 V from that of the stack with no layer, for an unknown cause. So the zero of these shifts is unsure by about that much, and those from the blank were mostly more negative than the measured ones.", "threshold_shift_of_all_cells_V": {"mean": 0.172, "standard_error": 0.075, "cells": 128, "mean_from_the_stack_with_no_layer": 0.437}, "r2SCAN": {"vacuum_step_hafnia_less_silica_eV": -1.204, "slab_gap_eV": 4.035, "highest_filled_state_shares": {"O": 0.93, "Si": 0.0, "Hf": 0.04, "Ta": 0.01, "Be": 0.01}, "lowest_empty_state_shares": {"O": 0.43, "Si": 0.0, "Hf": 0.54, "Ta": 0.03, "Be": 0.0}, "threshold_shift_V": 0.254, "largest_force_left_eV_per_angstrom": 0.086, "dopants": {"Be": {"effective_coordination_number": 3.56, "oxygen_bond_angstrom": 1.613, "share_of_its_oxygens_on_Si": 0.12, "share_of_its_oxygens_on_Hf": 0.82}, "Ta": {"effective_coordination_number": 5.05, "oxygen_bond_angstrom": 1.959, "share_of_its_oxygens_on_Si": 0.18, "share_of_its_oxygens_on_Hf": 0.82}}, "Si_O_Si_bridges": 46, "oxygens_on_one_Si": 4, "O_O_bonds": 0}, "structure_from_the_learned_potentials": {"cell_angstrom": [10.5, 10.5, 28.0], "elements": "O O O O Si O O Si O O O Si O O Si O O Si O O O O O O O O O O Si O Si O Si O O Si O Si O O O O Si O Si O O Si O O Si Si Si O O Si O O O O O Si Si O Si Si O Si Si Si O O O O O O O O O O Hf Hf Hf Hf Hf O Hf O O Hf Hf O O O O O O O O Hf O O O Hf Hf O Hf O O Hf Hf O Hf O O Hf O O O O O O Hf O O Hf Hf Hf O O Hf Hf Hf O Hf O O O O O O O O O O Ta Be O Be Be O O Be O O Ta O O O Be O Be O", "tags": "0100001010110000100011001011011001110111011010101010100011111110001101102121212122212111221212222211221212211112222121111221121121112222111112211111111111111111111", "positions_angstrom": [[1.927, 1.31, 7.607], [8.241, 7.814, 12.069], [3.949, 4.829, 5.836], [0.362, 1.265, 5.486], [1.901, 1.433, 5.974], [4.692, 8.739, 5.352], [7.437, 8.105, 14.375], [2.369, 4.428, 5.966], [0.366, 1.399, 11.977], [0.579, 6.617, 7.41], [5.03, 8.298, 15.601], [5.759, 5.3, 11.93], [9.398, 4.539, 7.187], [5.057, 4.369, 8.036], [8.849, 8.543, 6.031], [2.846, 0.21, 5.46], [0.936, 9.282, 12.264], [0.757, 1.27, 8.723], [10.086, 7.746, 5.31], [2.122, 8.178, 5.831], [9.26, 9.994, 11.027], [9.07, 6.069, 14.163], [7.41, 8.107, 5.398], [7.438, 3.297, 8.412], [4.782, 1.624, 11.496], [5.612, 6.641, 6.645], [4.565, 8.002, 9.562], [2.74, 7.468, 11.633], [5.364, 5.053, 6.606], [10.44, 4.128, 11.591], [3.975, 2.719, 12.448], [6.166, 9.104, 7.47], [8.04, 3.655, 6.935], [2.447, 2.965, 11.88], [0.69, 5.14, 9.468], [8.22, 7.242, 8.863], [9.86, 1.13, 7.919], [0.287, 10.414, 11.277], [4.163, 2.194, 13.942], [0.837, 2.557, 9.7], [2.357, 2.89, 5.412], [9.148, 6.36, 9.905], [7.938, 6.95, 13.377], [6.804, 4.389, 6.124], [0.914, 2.808, 11.311], [1.598, 4.3, 7.421], [4.364, 9.446, 11.744], [5.981, 8.136, 6.162], [7.514, 8.415, 9.748], [1.528, 5.65, 5.211], [5.29, 0.14, 11.103], [9.491, 1.085, 6.332], [6.484, 4.57, 8.945], [8.904, 10.156, 5.88], [3.611, 9.394, 7.658], [0.962, 7.053, 5.892], [4.698, 4.201, 12.407], [0.332, 6.705, 11.747], [7.181, 6.015, 8.491], [0.961, 0.021, 9.79], [6.372, 4.662, 10.555], [7.928, 9.125, 11.146], [4.198, 7.934, 11.147], [8.875, 8.168, 7.606], [4.966, 9.235, 8.549], [0.256, 5.11, 7.925], [5.196, 6.791, 11.716], [10.344, 5.573, 10.742], [3.306, 9.262, 6.058], [1.371, 7.708, 12.457], [5.24, 0.029, 9.483], [8.444, 2.309, 6.112], [2.52, 6.644, 22.727], [2.425, 0.369, 19.233], [2.516, 1.394, 22.73], [6.541, 6.396, 16.306], [6.018, 9.084, 22.786], [9.653, 2.644, 18.759], [4.265, 1.434, 20.776], [6.495, 7.931, 18.669], [9.519, 5.272, 21.256], [4.268, 2.687, 22.36], [0.769, 7.936, 22.357], [7.696, 4.788, 15.445], [7.767, 7.937, 22.357], [9.114, 3.315, 15.686], [0.56, 8.472, 18.769], [9.085, 7.944, 18.539], [7.767, 1.436, 20.775], [0.768, 2.686, 22.358], [0.636, 1.24, 18.418], [2.519, 9.084, 22.789], [4.123, 6.724, 17.648], [0.77, 4.158, 20.969], [0.764, 1.435, 20.774], [2.519, 3.835, 22.787], [9.517, 6.641, 22.728], [7.765, 6.686, 20.773], [3.913, 4.139, 16.75], [0.423, 10.213, 15.47], [6.016, 6.643, 22.727], [9.518, 3.832, 22.781], [2.5, 7.99, 19.149], [2.521, 0.022, 21.261], [8.04, 1.466, 15.714], [6.018, 1.394, 22.73], [6.018, 5.273, 21.256], [7.541, 9.232, 16.475], [0.838, 4.911, 15.756], [7.607, 2.767, 18.932], [4.246, 1.13, 18.61], [7.768, 9.409, 20.97], [6.018, 0.023, 21.26], [9.519, 9.081, 22.781], [6.019, 3.834, 22.784], [7.742, 9.594, 18.402], [4.266, 6.684, 20.77], [6.787, 10.19, 11.591], [1.27, 2.829, 17.272], [3.168, 2.866, 18.783], [7.688, 4.196, 17.504], [4.268, 4.157, 20.97], [4.268, 7.935, 22.358], [9.921, 8.484, 15.477], [2.33, 10.186, 14.919], [7.769, 2.687, 22.358], [7.81, 6.274, 18.378], [4.168, 10.251, 15.661], [4.268, 9.407, 20.971], [6.016, 5.298, 19.165], [10.138, 4.1, 17.328], [4.514, 8.314, 18.97], [9.52, 0.022, 21.258], [0.772, 9.409, 20.971], [2.519, 5.272, 21.257], [7.768, 4.159, 20.968], [5.922, 10.368, 19.233], [0.996, 9.815, 17.397], [5.608, 2.759, 18.775], [9.423, 5.248, 19.122], [7.586, 1.192, 17.686], [9.518, 1.39, 22.73], [0.767, 6.683, 20.773], [9.166, 5.944, 16.638], [9.993, 1.058, 16.598], [0.269, 6.621, 15.532], [8.47, 9.136, 15.124], [2.663, 5.341, 19.102], [2.532, 6.662, 18.184], [5.026, 6.971, 16.419], [6.723, 3.093, 14.927], [6.901, 5.636, 13.126], [2.863, 2.873, 17.055], [3.649, 1.492, 16.707], [5.951, 0.75, 15.244], [4.284, 4.414, 18.508], [8.922, 0.085, 14.551], [1.144, 7.057, 17.264], [1.355, 7.27, 14.024], [6.601, 8.125, 15.693], [9.645, 10.329, 19.166], [5.486, 2.144, 14.718], [4.185, 9.699, 17.6]]}, "structure_after_r2SCAN": {"cell_angstrom": [10.5, 10.5, 28.0], "elements": "O O O O Si O O Si O O O Si O O Si O O Si O O O O O O O O O O Si O Si O Si O O Si O Si O O O O Si O Si O O Si O O Si Si Si O O Si O O O O O Si Si O Si Si O Si Si Si O O O O O O O O O O Hf Hf Hf Hf Hf O Hf O O Hf Hf O O O O O O O O Hf O O O Hf Hf O Hf O O Hf Hf O Hf O O Hf O O O O O O Hf O O Hf Hf Hf O O Hf Hf Hf O Hf O O O O O O O O O O Ta Be O Be Be O O Be O O Ta O O O Be O Be O", "tags": "0100001010110000100011001011011001110111011010101010100011111110001101102121212122212111221212222211221212211112222121111221121121112222111112211111111111111111111", "positions_angstrom": [[1.927, 1.31, 7.607], [8.153, 7.925, 12.028], [3.949, 4.829, 5.836], [0.362, 1.265, 5.486], [1.901, 1.433, 5.974], [4.692, 8.739, 5.352], [7.102, 8.227, 14.242], [2.369, 4.428, 5.966], [0.212, 1.444, 11.924], [0.579, 6.617, 7.41], [4.658, 8.513, 15.463], [5.62, 5.316, 11.878], [9.398, 4.539, 7.187], [5.057, 4.369, 8.036], [8.849, 8.543, 6.031], [2.846, 0.21, 5.46], [0.765, 9.321, 12.225], [0.757, 1.27, 8.723], [10.086, 7.746, 5.31], [2.122, 8.178, 5.831], [9.18, 10.049, 10.864], [8.849, 6.223, 14.094], [7.41, 8.107, 5.398], [7.438, 3.297, 8.412], [4.658, 1.654, 11.468], [5.612, 6.641, 6.645], [4.507, 8.031, 9.563], [2.623, 7.568, 11.65], [5.364, 5.053, 6.606], [10.274, 4.146, 11.534], [3.797, 2.759, 12.362], [6.166, 9.104, 7.47], [8.04, 3.655, 6.935], [2.3, 3.022, 11.759], [0.654, 5.179, 9.473], [8.173, 7.263, 8.851], [9.86, 1.13, 7.919], [0.187, 10.458, 11.227], [3.842, 2.253, 13.867], [0.719, 2.591, 9.645], [2.357, 2.89, 5.412], [9.091, 6.406, 9.904], [7.722, 7.081, 13.307], [6.804, 4.389, 6.124], [0.762, 2.845, 11.252], [1.598, 4.3, 7.421], [4.308, 9.485, 11.728], [5.981, 8.136, 6.162], [7.42, 8.433, 9.704], [1.528, 5.65, 5.211], [5.21, 0.188, 11.075], [9.491, 1.085, 6.332], [6.476, 4.569, 8.941], [8.904, 10.156, 5.88], [3.611, 9.394, 7.658], [0.962, 7.053, 5.892], [4.554, 4.22, 12.329], [0.264, 6.708, 11.743], [7.162, 6.014, 8.482], [0.977, 0.049, 9.798], [6.314, 4.678, 10.544], [7.843, 9.205, 11.07], [4.086, 7.982, 11.135], [8.875, 8.168, 7.606], [4.966, 9.235, 8.549], [0.256, 5.11, 7.925], [5.038, 6.794, 11.67], [10.267, 5.602, 10.726], [3.306, 9.262, 6.058], [1.234, 7.771, 12.457], [5.19, 0.057, 9.456], [8.444, 2.309, 6.112], [2.067, 6.878, 22.595], [1.988, 0.59, 19.098], [2.063, 1.628, 22.598], [6.148, 6.612, 16.198], [5.565, 9.318, 22.654], [9.218, 2.848, 18.636], [3.812, 1.668, 20.644], [6.052, 8.158, 18.527], [9.066, 5.506, 21.124], [3.815, 2.921, 22.228], [0.316, 8.17, 22.225], [7.318, 4.953, 15.348], [7.314, 8.171, 22.225], [8.729, 3.508, 15.599], [0.122, 8.679, 18.674], [8.649, 8.152, 18.411], [7.314, 1.67, 20.643], [0.315, 2.92, 22.226], [0.194, 1.439, 18.3], [2.066, 9.318, 22.657], [3.691, 6.968, 17.512], [0.317, 4.392, 20.837], [0.311, 1.669, 20.642], [2.066, 4.069, 22.655], [9.064, 6.875, 22.596], [7.312, 6.92, 20.641], [3.484, 4.367, 16.616], [0.03, 10.394, 15.363], [5.563, 6.877, 22.595], [9.065, 4.066, 22.649], [2.072, 8.212, 19.042], [2.068, 0.256, 21.129], [7.668, 1.626, 15.596], [5.565, 1.628, 22.598], [5.565, 5.507, 21.124], [7.18, 9.412, 16.332], [0.498, 5.083, 15.72], [7.171, 2.99, 18.806], [3.814, 1.36, 18.473], [7.315, 9.643, 20.838], [5.565, 0.257, 21.128], [9.066, 9.315, 22.649], [5.566, 4.068, 22.652], [7.309, 9.81, 18.265], [3.813, 6.918, 20.638], [6.722, 10.276, 11.537], [0.843, 2.984, 17.148], [2.735, 3.096, 18.642], [7.249, 4.413, 17.384], [3.815, 4.391, 20.838], [3.815, 8.169, 22.226], [9.57, 8.644, 15.316], [1.935, 10.384, 14.798], [7.316, 2.921, 22.226], [7.371, 6.499, 18.238], [3.775, 10.468, 15.526], [3.815, 9.641, 20.839], [5.572, 5.524, 19.03], [9.733, 4.302, 17.239], [4.073, 8.555, 18.839], [9.067, 0.256, 21.126], [0.319, 9.643, 20.839], [2.066, 5.506, 21.125], [7.315, 4.393, 20.836], [5.476, 10.594, 19.097], [0.566, 10.007, 17.287], [5.17, 2.987, 18.648], [8.962, 5.449, 19.008], [7.163, 1.404, 17.571], [9.066, 1.624, 22.598], [0.314, 6.917, 20.641], [8.785, 6.126, 16.531], [9.554, 1.228, 16.483], [-0.069, 6.783, 15.456], [8.121, 9.301, 14.993], [2.219, 5.568, 18.969], [2.111, 6.897, 18.078], [4.63, 7.196, 16.302], [6.33, 3.274, 14.846], [6.728, 5.716, 13.074], [2.44, 3.082, 16.941], [3.264, 1.727, 16.563], [5.612, 0.903, 15.172], [3.85, 4.643, 18.371], [8.553, 0.247, 14.412], [0.72, 7.264, 17.198], [1.154, 7.386, 14.027], [6.226, 8.306, 15.55], [9.196, 10.54, 19.043], [5.137, 2.294, 14.68], [3.746, 9.925, 17.457]]}, "run_times": ["melt and quench of 2 cells with the learned potential PET-MAD, 64 runs (163 atoms): 3,108 to 7,064 s each on 4 vCPUs (AMD EPYC).", "r²SCAN relaxation, 128 runs (163 atoms): 104 to 1,560 s each on 16 vCPUs (AMD EPYC, Intel Xeon).", "HSE06 single point, 4 runs (163 atoms): 369 to 661 s each on 16 vCPUs (AMD EPYC, Intel Xeon)."]}